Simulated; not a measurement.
{"formula": "BaTl2", "space_group": "P6_3/mmc", "property": "surface energy and work function", "of": {"face": "(1 0 -1 0)", "termination": "half a plane of Ba, with Tl at 1.53 Å beneath it as cut"}, "method": {"name": "r²SCAN on a slab", "program": "dft", "known_error": "In our r²SCAN tests, work functions were 0.2 eV too low on average and up to 0.7 (37 faces of 16 crystals), and five elements' mean surface energies within 21% of measurement; compounds' are untested."}, "notes": ["The surface stress is rough: in our test on one face of a metal, it went from 0.8 to 1.9 N/m with the mesh and the thickness.", "The cut leaves half of one plane on each side, and a face that ends in a whole plane can have very different values.", "The cut breaks 26.5 Ba–Tl (3.52 to 3.97 Å), 4.4 Ba–Ba (4.29 Å) and 4.4 Tl–Tl (3.15 Å) bonds per nm², for the two new faces together.", "The slab is bare and stoichiometric. A learned potential (PET-OMat) chose its cut and starting positions, from which r²SCAN relaxed it. A reconstruction may have been missed, and no other thickness was tried.", "The values leave out spin–orbit coupling."], "structure": {"cell": {"a": 5.288, "c": 8.579}, "sites": [["Ba", "2b", 0, 0, 0.25], ["Tl", "4f", "1/3", "2/3", 0.0463]], "relaxed_in": "r²SCAN", "starting_structure": "a calculated one from the Materials Project", "slab": {"atoms": 18, "thickness_A": 13.7, "surface_cell": {"a": 5.29, "b": 8.58, "gamma": 90.0}}}, "values": {"surface_energy_J_per_m2": 0.69, "work_function_eV": 2.53, "tensile_surface_stress_averaged_over_directions_N_per_m": 0.9, "outer_atoms_move_out_from_slab_middle_A": {"Ba": -0.37}}, "ground_state": {"method": "r²SCAN", "program": "dft", "energy_above_hull_meV_per_atom": 0, "magnetic_order": "none"}, "notes_on_the_results": {"notes": ["Another cut of this face gives 0.7 J/m², as the mean of its two sides.", "The remaining notes are on the crystal's structure and ground state.", "Spin–orbit coupling takes the ground state's density of states at the Fermi level from 0.12 to 0.09 per eV per atom."]}, "run_times": {"this_property": ["The learned potential PET-OMat, first guess at the structure, which DFT may not use (6 atoms): 7 s on 4 vCPUs (Intel Xeon).", "The learned potential PET-OMat, screening and relaxations of candidate slabs, 3 runs (at most 112 atoms): from 17 s (1 face) to 4.2 min (12 faces) on 16 vCPUs (AMD EPYC), summing to 5.1 min.", "r²SCAN relaxation in a fixed cell, 5 runs (cell with vacuum): from 8 s (12 atoms, 49 k-points, 4 steps) to 78 s (30 atoms, 21 k-points, 7 steps) on 16 vCPUs, summing to 3.4 min.", "r²SCAN single point, 5 runs: from 15 s (18 atoms, 77 k-points, cell with vacuum) to 44 s (24 atoms, 66 k-points, cell with vacuum) on 16 vCPUs, summing to 2.5 min.", "r²SCAN single point, 4 runs: from 22 s (6 atoms, 968 k-points) to 2.0 min (6 atoms, 1,155 k-points) on 4 vCPUs (Intel Xeon), summing to 4.3 min.", "Together these used 3.2 vCPU-hours.", "These runs were for 5 cuts of its faces together."]}}